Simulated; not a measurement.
{"formula": "Hg(NO3)(OH)", "space_group": "P2_1/c", "property": "point defect", "of": {"defect": "Li on Hg's site"}, "method": {"name": "HSE06 supercell at one k-point, with the atoms held where r²SCAN+rVV10 left them after a search in PBEsol, and corrected for its size", "program": "VASP 6.6.1, with our DFT code for the band gap and the permittivities, and pydefect 0.10.1 for the correction", "known_error": "Only two deep acceptors' levels were checked, which were 0.06 and 0.13 eV deeper than measured; it binds localised holes less deeply than our study in r²SCAN, by up to 2 eV in the widest gaps."}, "notes": ["Charges from +3 to −1 were calculated, in a supercell of 84 atoms whose images lie 9.7 Å apart. There, at one mean-value k-point, away from Γ, VASP relaxed 15 defect structures with PBEsol, and then, with r²SCAN+rVV10, the best at each charge that the defect held. A relaxation stops, often at its first step in the second functional, once it is predicted to gain under 4 meV more in the first or 8 meV in the second, and that gain is counted. One that runs out of steps may have up to 50 meV left. The size correction (after Kumagai and Oba) uses a static permittivity of 6.5 to 9.4 by axis.", "This Li has no valence electron left to give once the defect's charge is −1, so at +1 the further holes are on the host's atoms. Only the nearest neighbours are listed, so longer bonds may be left out.", "The remaining notes are on the crystal's structure and ground state.", "The gap in r²SCAN+rVV10 is typically 20 to 30% too narrow, by our tests."], "caution": "Some of these results are doubtful; see the notes after them.", "values": {"host_band_gap_eV": 3.78, "stable_charges": null, "transition_levels": [{"charges": "+1/-1", "above_valence_band_eV": null, "below_conduction_band_eV": null}]}, "structure": {"cell": {"a": 6.517, "b": 7.163, "c": 7.621, "beta": 114.42}, "sites": [["Hg", "4e", 0.004, 0.1311, 0.2725], ["N", "4e", 0.4135, 0.159, 0.0811], ["H", "4e", 0.2754, 0.6358, 0.9502], ["O", "4e", 0.1095, 0.6305, 0.9024], ["O", "4e", 0.213, 0.1049, 0.0384], ["O", "4e", 0.4266, 0.5722, 0.2977], ["O", "4e", 0.4434, 0.2005, 0.4961]], "relaxed_in": "r²SCAN+rVV10", "starting_structure": "a calculated one from the Materials Project"}, "ground_state": {"method": "r²SCAN+rVV10", "program": "our DFT code", "energy_above_hull_meV_per_atom": 0, "magnetic_order": "none"}, "notes_on_the_results": {"notes": ["VASP then ran HSE06 on three of the defect's structures and on the perfect cell, with the atoms held. Those are the states that were stable in r²SCAN or might become so, and the hybrid hasn't tested any other charge. The valence-band top is the perfect cell's highest level, moved by r²SCAN's step from its k-point to the true top, and the gap of 3.8 eV is HSE06's by our DFT code. These values leave out spin–orbit coupling, which narrows the ground state's gap by 0.03 eV.", "As the Fermi level rises through the gap, the defect's charge seems to go from +1 to −1. (+1/−1) isn't settled: at a charge of 0, the study in r²SCAN, with self-interaction taken out, traps its hole, and the hybrid binds it less than that study does, and by under 0.6 eV if at all, on a structure from that study. Whatever that state's energy, the charges +1 and −1 cross 0.89 eV above the valence-band top and 2.89 eV below the conduction-band bottom, so the acceptor level is at least that deep. The charge of +1 may not be stable at all, since the state at a charge of 0 may lie lower.", "Counting from the valence-band top, the study from r²SCAN+rVV10's energies, in the same gap, has (+1/0) unsettled at 0.15 eV; (0/−1) at 1.45 eV. That study's energy at a charge of 0 isn't plain r²SCAN's, whose self-interaction tends to spread a carrier. The trapped hole's energy is taken from its orbital, as calculated in the same structure without that carrier.", "At a charge of −1, it has 5 O at 2.00 to 2.29 Å and 1 H at 2.47 Å, where Hg had 2 O at 2.10 Å and 1 H at 2.54 Å, and lies 0.6 Å off the site. At a charge of +1, it has 4 O at 1.90 to 2.13 Å and 1 H at 2.33 Å, where Hg had 2 O at 2.10 Å and 1 H at 2.54 Å (of which 1 O is now 3.32 Å away), and lies 0.7 Å off the site, and 2 O atoms have moved 1.0 to 1.3 Å off their sites, and two O have formed a bond of 1.42 Å.", "At a charge of +1, HSE06 leaves a force of 1.1 eV/Å, net of any in the perfect cell, on an atom, so that state might gain up to some tenths of an eV by relaxing. With self-interaction taken out, the study in r²SCAN traps a hole 1.45 eV from the valence-band top, at a charge of 0. Methods can differ by half an eV or more on such a carrier, even on one structure.", "These further numbers aren't settled. A state at a charge of 0 isn't counted, since a carrier is bound less than in r²SCAN with its self-interaction taken out. If it is counted, then by HSE06's own states, at +1, 0 and −1, the metastable (0/−1) lies 0.42 eV above the valence-band top.", "HSE06 often makes so wide a gap too narrow, by a few tenths of an eV or, in the widest, by over 2 eV, so levels may lie further from one edge or both than is given, and one just inside the true gap may be missed."]}, "run_times": {"this_property": ["Our DFT code, r²SCAN single point (28 atoms, 36 k-points): 7 s on 4 vCPUs (AMD EPYC 9R45).", "Our DFT code, r²SCAN single point (28 atoms, 120 k-points): 10 s on 16 vCPUs (AMD EPYC).", "Our DFT code, r²SCAN single point with band energies, 2 runs (28 atoms, 36 k-points): 8 s (bands at 16 k-points) and 14 s (bands at 92 k-points) on 16 vCPUs (AMD EPYC).", "Our DFT code, HSE06 single point with band energies (28 atoms, 36 k-points, bands at 1 k-point): 3.2 min on 16 vCPUs (Intel Xeon).", "Our DFT code, r²SCAN single point with band energies (28 atoms, 60 k-points, bands at 4 k-points): 12 s on 16 vCPUs (Intel Xeon).", "Our DFT code, r²SCAN DFPT Γ-point phonons, permittivity and Born charges with their ground state (28 atoms, 48 k-points, further k-points of its own for the field's response): 1.9 min on 16 vCPUs (Intel Xeon).", "pydefect, finite-size charge corrections, 25 runs: 2 to 5 s each on 4 vCPUs, summing to 65 s.", "Its runs, timed or not, include those on the perfect crystal, and the semilocal search for the defect's structures."]}}